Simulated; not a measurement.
{"formula": "Na10Se4S", "space_group": "I4/m", "property": "spin–orbit splittings at the band edges", "method": {"name": "r²SCAN with spin–orbit coupling", "program": "dft", "known_error": "In our tests on 11 semiconductors with no atom heavier than tellurium, r²SCAN's split-off energies were typically 5% under the measured ones (in Carrier and Wei, arXiv:cond-mat/0403409), while its gaps are usually too narrow, and its spin splittings have had only one test against measurement (Sakano et al., arXiv:1205.3005)."}, "notes": ["The bands, and so the gap, were made self-consistent with spin–orbit coupling, with no atom moved.", "The crystal has an inversion, which with time reversal keeps every level twofold, so no band's spins are split.", "The remaining notes are on the crystal's structure and ground state.", "The gap in r²SCAN+rVV10 is typically 20 to 30% too narrow, by our tests."], "values": {"r²SCAN_gap_without_the_coupling_eV": 2.78, "r²SCAN_gap_with_the_coupling_eV": 2.68, "valence_top_at": "Γ", "conduction_bottom_at": "Γ", "valence_split_off_energy_eV": 0.3, "valence_spin_splitting_meV": 0, "valence_spin_splitting_coefficient_α_eV_Å": 0, "conduction_spin_splitting_meV": 0, "conduction_spin_splitting_coefficient_α_eV_Å": 0}, "structure": {"cell": {"a": 10.587, "c": 6.697}, "sites": [["Na", "4d", 0, 0.5, 0.25], ["Na", "16i", 0.0985, 0.1963, 0.2453], ["Se", "8h", 0.2012, 0.3997, 0], ["S", "2a", 0, 0, 0]], "relaxed_in": "r²SCAN+rVV10", "starting_structure": "a calculated one from the Alexandria database"}, "ground_state": {"method": "r²SCAN+rVV10", "program": "dft", "energy_above_hull_meV_per_atom": 2, "magnetic_order": "none"}, "notes_on_the_results": {"notes": ["Without the coupling, the valence edge at Γ has three levels within 7.0 meV. With it, the second pair of levels there lies 4.6 meV lower than the first, and the third 301 meV lower. That fits one threefold level which the crystal field has split, with a split-off energy of 299 meV, though the levels' orbitals weren't examined.", "Without the coupling, the conduction edge isn't a threefold level that lies clear of the other bands, so it gets no split-off energy."]}, "run_times": {"this_property": ["r²SCAN single point, 2 runs (15 atoms): 10 s (32 k-points) and 14 s (96 k-points) on 4 vCPUs (Intel Xeon).", "r²SCAN single point with band energies (15 atoms, 32 k-points, bands at 37 k-points): 6 s on 16 vCPUs (Intel Xeon).", "r²SCAN single point with band energies (15 atoms, 32 k-points, bands at 3 k-points): 9 s on 4 vCPUs (Intel Xeon).", "r²SCAN+SOC single point with band energies (15 atoms, 32 k-points, with a search for the band edges over many further k-points): 14 s on 16 vCPUs (Intel Xeon).", "Together these used 7.5 vCPU-minutes."]}}